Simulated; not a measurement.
{"formula": "BiMnVO5", "space_group": "P-1", "property": "electric field gradients and quadrupole couplings", "method": {"name": "r²SCAN+U (U = 1.7 eV on Mn and 1 eV on V)", "program": "dft", "known_error": "In our tests on 74 crystals, none a known magnet or with a U, 83 quadrupole couplings lay typically 10% from the measured ones, but small ones can be far off, and in four salts with nearly degenerate d orbitals Fe's Mössbauer splittings were mostly 1.6 to 3 times too large."}, "notes": ["The gradients are for atoms at rest. Vzz is the tensor's principal value of largest size. A coupling is the size of eQVzz/h, for the isotope's tabulated quadrupole moment Q (Stone, IAEA, INDC(NDS)-0833, 2021, and for Bi arXiv:2503.19488). A site's number counts its element's sites in the structure's order. The gradients are calculated with harder PAW data than usual, which can change the gradients at elements other than Bi by about a tenth.", "Spin–orbit coupling is left out, which can move the gradients at and beside Bi. In our tests it moved some heavy elements' by next to nothing, and Bi's in Bi₂Se₃ by over half.", "The gradients are those of the magnetic state, whose order, uneven filling of the orbitals or slight distortion can give a site a gradient or an asymmetry that the structure's symmetry forbids. Where it makes a site's atoms differ, the largest is given. An NQR line leaves out the hyperfine field of that order, which would split it.", "The remaining notes are on the crystal's structure and ground state.", "In our tests on oxides, the gap in r²SCAN with a U missed measured ones by 0.5 eV on average, and was about as often too wide as too narrow.", "r²SCAN+U can choose the wrong magnetic order, or give one to a crystal that really has none."], "caution": "Some of these results are doubtful; see the notes after them.", "values": {"sites": {"Bi": {"Vzz_1e21_V_per_m2": -80.9, "asymmetry": 0.09, "Vzz_axis": "at 15° to its shortest bond (to O)", "isotope": "209Bi", "quadrupole_coupling_size_MHz": 825, "highest_NQR_line_MHz": 137}, "Mn1": {"Vzz_1e21_V_per_m2": -9.65, "asymmetry": 0.3, "isotope": "55Mn", "quadrupole_coupling_size_MHz": 77.0, "highest_NQR_line_MHz": 22.7}, "Mn2": {"Vzz_1e21_V_per_m2": -10.2, "asymmetry": 0.79, "isotope": "55Mn", "quadrupole_coupling_size_MHz": 81.7, "highest_NQR_line_MHz": 22.4}, "V": {"Vzz_1e21_V_per_m2": -1.46, "asymmetry": 0.51, "isotope": "51V", "quadrupole_coupling_size_MHz": 1.84, "highest_NQR_line_MHz": 0.383}, "O1": {"Vzz_1e21_V_per_m2": 3.38, "asymmetry": 0.65, "isotope": "17O", "quadrupole_coupling_size_MHz": 2.09, "highest_NQR_line_MHz": 0.587}, "O2": {"Vzz_1e21_V_per_m2": 6.57, "asymmetry": 0.95, "isotope": "17O", "quadrupole_coupling_size_MHz": 4.06, "highest_NQR_line_MHz": 1.08}, "O3": {"Vzz_1e21_V_per_m2": 1.98, "asymmetry": 0.74, "isotope": "17O", "quadrupole_coupling_size_MHz": 1.23, "highest_NQR_line_MHz": 0.339}, "O4": {"Vzz_1e21_V_per_m2": 3.39, "asymmetry": 0.93, "isotope": "17O", "quadrupole_coupling_size_MHz": 2.1, "highest_NQR_line_MHz": 0.562}, "O5": {"Vzz_1e21_V_per_m2": 2.09, "asymmetry": 0.96, "isotope": "17O", "quadrupole_coupling_size_MHz": 1.29, "highest_NQR_line_MHz": 0.344}}}, "structure": {"cell": {"a": 5.806, "b": 6.078, "c": 7.246, "alpha": 107.65, "beta": 100.42, "gamma": 108.58}, "sites": [["Bi", "2i", 0.3047, 0.7054, 0.2455], ["Mn", "1a", 0, 0, 0], ["Mn", "1b", 0, 0, 0.5], ["V", "2i", 0.3159, 0.6629, 0.73], ["O", "2i", 0.056, 0.6416, 0.8271], ["O", "2i", 0.072, 0.8959, 0.2351], ["O", "2i", 0.2798, 0.3748, 0.5847], ["O", "2i", 0.3275, 0.8502, 0.5774], ["O", "2i", 0.4162, 0.2194, 0.0751]], "relaxed_in": "r²SCAN+U (U = 1.7 eV on Mn and 1 eV on V)", "starting_structure": "a calculated one from the Alexandria database"}, "ground_state": {"method": "r²SCAN+U", "program": "dft", "energy_above_hull_meV_per_atom": 34, "magnetic_order": "antiferromagnetic"}, "notes_on_the_results": {"notes": ["By Löwdin's projections, Bi's p orbital along the axis of Vzz holds 0.63 electrons, and the two across it 0.50 each on average. These counts move charge from anions to cations, so they compare only between sites with like neighbours, and to about 0.03 electron. In our tests an imbalance of under 0.2 electron followed the gradient poorly.", "Where the asymmetry is near 1, Vzz's sign and axis say little.", "The remaining notes are on the crystal's structure and ground state.", "The crystal's relaxation began in space group C2/c with 16 atoms in the primitive cell, and didn't keep that symmetry.", "The crystal lies 34 meV per atom above another structure of this formula, one from the Materials Project in space group P-1 too but with its atoms arranged differently."]}, "run_times": {"this_property": ["r²SCAN+U single point with electric field gradients (32 atoms, 96 k-points, spin-polarised, 800 eV cutoff): 4.0 min on 16 vCPUs (AMD EPYC).", "r²SCAN+U single point (32 atoms, 96 k-points, spin-polarised): 99 s on 16 vCPUs (AMD EPYC).", "Together these used 90 vCPU-minutes."]}}